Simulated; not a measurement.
{"material": "amorphous SiO₂/largely crystalline HfO₂ with an oxide layer of B, at 10.9×10¹⁴ cations/cm²", "family": "thinner and thicker dipole layers between amorphous silica and largely crystalline hafnia", "design": {"dopant": "B", "codopant": null, "share": 50, "cations": 12}, "added_cations_1e14_per_cm2": {"B": 10.88}, "method": "Learned potentials made this structure. NEP89 quenched the two films, and PET-MAD relaxed them, and then, with every mass set to 25 u, melted the middle of the stack at 5000 K, held it at 3200 K for 4.5 ps, cooled it to 1400 K in 9 ps and then to 100 K, and relaxed it. r²SCAN at 500 eV (PAW, Γ point, dipole correction) then relaxed it for up to 12 steps, towards 0.12 eV/Å. Atoms tagged 0 stayed where the potentials put them, and those tagged 2 moved as one body. The undoped stacks' and crystalline oxides' values were calculated beforehand in the DFT code, with the same PAW files. A threshold shift is the vacuum step of a blank, which is the same stack with a layer of HfO₂, less this stack's. The blank's layer has as many cations as this one. What HSE06 adds to the blank is taken from a blank with eight. No cell was tested for whether bonds still join the silica to the hafnia.", "check_against_measurements": "At this dose the method failed its check. With La, Al and Y, mean shifts from the blank were 0.37 V off, where predicting no shift gives 0.29, though the three came out in the measured order. From the stack with no layer, which wasn't the check's zero, they were 0.20 V off. The measured values were interpolated or scaled from other doses, and the other elements and quantities are unchecked at this one. No measured shift was compared for B.", "limits": "There is no silicon channel, gate metal or fixed charge, and the layer was put at the interface by hand. The potentials have no explicit long-range electrostatics. PET-MAD's energies favour large dipoles more than r²SCAN's do, so it probably exaggerates differences between layers. The slab's free faces can set its gap. The melt's height is fixed by an assumed volume for each oxide, which the added thickness mostly repeats.", "note": "This is one small glass. Its step scatters from glass to glass by 0.6 to 1.2 V, depending on the layer, so only the mean of many is a prediction. A state's shares are as the DFT code divides it among the atoms, and another division would give other shares.", "zero_of_the_shifts": "The blank only adds HfO₂ to HfO₂, which should shift nothing, yet its vacuum step lies 0.41 ± 0.05 V from that of the stack with no layer, for an unknown cause. So the zero of these shifts is unsure by about that much, and those from the blank were mostly more negative than the measured ones. This layer's mean shift is negative from the blank and positive from the stack with no layer, so the calculation doesn't show which way it moves a threshold.", "threshold_shift_of_all_cells_V": {"mean": -0.184, "standard_error": 0.105, "cells": 127, "mean_from_the_stack_with_no_layer": 0.22}, "r2SCAN": {"vacuum_step_hafnia_less_silica_eV": -2.127, "slab_gap_eV": 4.037, "highest_filled_state_shares": {"O": 0.95, "Si": 0.01, "Hf": 0.03, "B": 0.02}, "lowest_empty_state_shares": {"O": 0.39, "Si": 0.0, "Hf": 0.6, "B": 0.0}, "threshold_shift_V": -0.124, "largest_force_left_eV_per_angstrom": 0.049, "dopants": {"B": {"effective_coordination_number": 3.03, "oxygen_bond_angstrom": 1.382, "share_of_its_oxygens_on_Si": 0.33, "share_of_its_oxygens_on_Hf": 0.58}}, "Si_O_Si_bridges": 41, "oxygens_on_one_Si": 14, "O_O_bonds": 0}, "structure_from_the_learned_potentials": {"cell_angstrom": [10.5, 10.5, 30.0], "elements": "O O O O O Si Si Si Si O Si Si O O O O O O O O Si Si O O Si Si O O O O Si O O Si Si O O Si O O Si Si Si Si O Si O O O O O O Si Si O O O Si O O O O O Si O O O O O Si O O Hf O Hf Hf Hf Hf O O O O O O O O O O O Hf O O O O O O O O O O O O O O Hf Hf Hf O O O O O Hf Hf Hf O O O O O Hf Hf Hf Hf Hf Hf O Hf O Hf Hf O O O O O Hf Hf O O Hf O O O O O O B O B O O O O O B B B B O O B O O O O O B B O B B O B", "tags": "011010011110010011100101011000111100001111111011100001110000000000111001221111211121211221222121121212211212212121211212122122221122111121222112111111111111111111111111111111", "positions_angstrom": [[1.5, 6.109, 8.761], [8.376, 1.659, 11.987], [1.928, 8.413, 12.206], [9.453, 1.032, 5.434], [1.267, 7.256, 14.492], [4.208, 8.184, 6.439], [9.647, 2.476, 6.229], [2.44, 7.477, 13.402], [1.228, 6.538, 15.938], [2.826, 6.074, 12.679], [8.204, 4.813, 9.565], [3.072, 6.487, 8.627], [7.533, 4.379, 8.13], [9.288, 4.253, 12.686], [8.498, 3.562, 5.815], [2.8, 2.696, 7.753], [2.085, 1.421, 9.957], [0.364, 2.482, 11.608], [5.269, 6.766, 11.944], [9.347, 2.106, 7.792], [7.524, 4.675, 6.544], [9.326, 2.961, 11.708], [7.769, 8.031, 7.872], [2.562, 1.322, 12.49], [6.704, 9.218, 7.902], [0.103, 6.815, 9.092], [9.861, 8.108, 12.592], [3.265, 4.152, 5.668], [8.193, 6.123, 6.159], [9.105, 8.671, 5.632], [1.367, 1.234, 11.393], [6.311, 4.442, 12.548], [0.523, 10.35, 11.486], [6.65, 5.947, 11.943], [9.963, 10.041, 5.945], [0.976, 9.902, 5.426], [5.645, 8.907, 6.717], [2.952, 1.328, 8.617], [4.582, 10.489, 11.449], [4.524, 0.848, 14.114], [8.898, 7.352, 13.658], [3.931, 5.983, 11.507], [0.473, 8.736, 11.596], [4.178, 1.126, 12.565], [9.536, 5.72, 9.56], [2.338, 2.895, 6.196], [6.694, 1.005, 10.434], [3.515, 6.69, 10.141], [7.623, 6.874, 12.798], [3.351, 7.867, 7.792], [0.69, 3.065, 6.064], [9.98, 10.101, 7.567], [4.397, 5.188, 6.307], [5.405, 0.108, 10.047], [5.914, 9.226, 9.352], [9.329, 5.917, 14.371], [5.934, 4.643, 6.104], [2.359, 10.478, 6.041], [3.961, 5.355, 7.875], [3.424, 9.337, 5.619], [2.252, 0.192, 7.673], [2.692, 1.472, 5.446], [4.458, 0.77, 8.881], [8.807, 7.499, 6.766], [10.143, 7.243, 7.629], [4.354, 6.725, 5.692], [0.265, 8.04, 10.137], [8.674, 3.463, 10.302], [7.128, 5.667, 10.417], [9.003, 0.622, 8.349], [7.481, 0.161, 7.919], [7.495, 0.904, 18.493], [4.031, 4.976, 24.146], [5.181, 3.225, 24.57], [7.85, 8.553, 20.4], [5.56, 10.389, 19.017], [2.643, 4.901, 20.429], [5.818, 7.176, 17.375], [10.431, 3.235, 24.574], [9.245, 10.239, 20.392], [4.327, 6.37, 20.4], [4.409, 3.853, 20.602], [2.739, 3.233, 24.521], [2.599, 4.777, 18.495], [5.502, 4.977, 22.756], [1.47, 10.203, 20.824], [7.769, 7.632, 16.789], [5.5, 8.478, 22.754], [10.428, 10.234, 24.569], [3.229, 8.07, 20.455], [7.986, 10.232, 24.52], [8.028, 8.482, 22.562], [5.502, 1.48, 22.751], [2.266, 1.226, 18.568], [2.736, 10.23, 24.517], [4.088, 7.96, 18.333], [8.484, 4.35, 17.01], [2.78, 1.485, 22.562], [7.034, 5.983, 18.678], [2.778, 8.484, 22.557], [0.353, 3.128, 18.014], [5.178, 10.229, 24.567], [5.176, 6.727, 24.569], [3.261, 9.606, 15.846], [0.251, 9.441, 19.312], [1.366, 10.235, 23.044], [2.822, 1.28, 20.457], [8.029, 4.981, 22.565], [10.427, 6.731, 24.57], [5.245, 8.255, 15.849], [7.984, 6.735, 24.52], [4.067, 3.132, 16.747], [6.62, 3.229, 23.044], [8.156, 1.478, 20.393], [1.37, 3.235, 23.046], [6.754, 10.329, 20.875], [6.913, 6.851, 21.035], [8.031, 1.484, 22.563], [6.48, 8.607, 18.917], [7.988, 3.232, 24.521], [6.062, 5.242, 20.234], [4.029, 8.478, 24.143], [9.279, 8.482, 24.148], [8.983, 6.074, 17.902], [6.616, 6.729, 23.045], [9.282, 4.981, 24.149], [2.735, 6.734, 24.513], [4.034, 1.478, 24.145], [1.743, 6.718, 20.931], [3.845, 0.981, 15.931], [6.617, 10.23, 23.044], [0.251, 8.484, 22.758], [0.362, 0.091, 17.715], [3.984, 9.937, 20.264], [9.392, 7.899, 19.272], [9.99, 4.978, 19.236], [9.283, 1.484, 24.149], [2.003, 3.629, 17.048], [0.252, 1.488, 22.758], [2.78, 4.979, 22.56], [1.365, 6.733, 23.041], [1.8, 3.09, 20.871], [1.905, 8.293, 18.786], [0.25, 4.983, 22.756], [9.002, 0.622, 9.955], [8.578, 8.512, 14.765], [4.773, 1.683, 19.796], [5.26, 2.971, 19.863], [8.292, 1.96, 16.473], [9.196, 4.583, 14.014], [10.451, 6.871, 16.827], [5.074, 2.433, 12.241], [8.984, 3.532, 14.866], [1.468, 4.947, 15.743], [3.748, 8.104, 14.071], [10.125, 3.631, 19.054], [8.584, 3.301, 16.168], [2.815, 7.819, 17.838], [7.996, 1.075, 10.8], [6.628, 3.12, 20.663], [5.565, 3.71, 18.595], [4.078, 8.657, 15.274], [1.823, 1.557, 16.336], [9.498, 2.74, 19.901], [8.051, 10.047, 16.565], [4.263, 4.405, 11.301], [5.169, 0.47, 17.225], [5.224, 3.751, 12.042], [8.13, 8.755, 16.037], [5.095, 5.327, 16.934], [1.392, 0.958, 17.534], [7.957, 0.815, 17.13], [2.544, 7.14, 16.724], [4.904, 4.069, 17.393]]}, "structure_after_r2SCAN": {"cell_angstrom": [10.5, 10.5, 30.0], "elements": "O O O O O Si Si Si Si O Si Si O O O O O O O O Si Si O O Si Si O O O O Si O O Si Si O O Si O O Si Si Si Si O Si O O O O O O Si Si O O O Si O O O O O Si O O O O O Si O O Hf O Hf Hf Hf Hf O O O O O O O O O O O Hf O O O O O O O O O O O O O O Hf Hf Hf O O O O O Hf Hf Hf O O O O O Hf Hf Hf Hf Hf Hf O Hf O Hf Hf O O O O O Hf Hf O O Hf O O O O O O B O B O O O O O B B B B O O B O O O O O B B O B B O B", "tags": "011010011110010011100101011000111100001111111011100001110000000000111001221111211121211221222121121212211212212121211212122122221122111121222112111111111111111111111111111111", "positions_angstrom": [[1.5, 6.109, 8.761], [8.343, 1.582, 11.987], [1.974, 8.27, 12.317], [9.453, 1.032, 5.434], [1.418, 6.911, 14.533], [4.208, 8.184, 6.439], [9.647, 2.476, 6.229], [2.538, 7.239, 13.413], [1.477, 6.15, 15.952], [2.884, 5.883, 12.596], [8.25, 4.727, 9.564], [3.072, 6.487, 8.627], [7.533, 4.379, 8.13], [9.291, 4.091, 12.7], [8.498, 3.562, 5.815], [2.8, 2.696, 7.753], [2.1, 1.343, 9.983], [0.375, 2.32, 11.65], [5.334, 6.612, 11.95], [9.347, 2.106, 7.792], [7.524, 4.675, 6.544], [9.35, 2.829, 11.691], [7.769, 8.031, 7.872], [2.555, 1.14, 12.54], [6.704, 9.218, 7.902], [0.097, 6.784, 9.083], [9.95, 7.824, 12.613], [3.265, 4.152, 5.668], [8.193, 6.123, 6.159], [9.105, 8.671, 5.632], [1.384, 1.083, 11.414], [6.304, 4.27, 12.58], [0.549, 10.19, 11.532], [6.7, 5.769, 12.005], [9.963, 10.041, 5.945], [0.976, 9.902, 5.426], [5.645, 8.907, 6.717], [2.952, 1.328, 8.617], [4.576, 10.385, 11.429], [4.575, 0.591, 14.111], [9.017, 7.068, 13.702], [4.009, 5.852, 11.437], [0.531, 8.573, 11.657], [4.171, 0.963, 12.591], [9.554, 5.661, 9.524], [2.338, 2.895, 6.196], [6.671, 0.968, 10.431], [3.571, 6.645, 10.131], [7.671, 6.63, 12.933], [3.351, 7.867, 7.792], [0.69, 3.065, 6.064], [9.98, 10.101, 7.567], [4.397, 5.188, 6.307], [5.388, 0.069, 10.031], [5.908, 9.195, 9.34], [9.444, 5.641, 14.442], [5.934, 4.643, 6.104], [2.359, 10.478, 6.041], [3.961, 5.355, 7.875], [3.424, 9.337, 5.619], [2.252, 0.192, 7.673], [2.692, 1.472, 5.446], [4.458, 0.77, 8.881], [8.807, 7.499, 6.766], [10.143, 7.243, 7.629], [4.354, 6.725, 5.692], [0.29, 7.959, 10.174], [8.764, 3.373, 10.273], [7.203, 5.528, 10.49], [9.003, 0.622, 8.349], [7.481, 0.161, 7.919], [7.829, 0.562, 18.55], [4.452, 4.504, 24.2], [5.602, 2.753, 24.624], [8.174, 8.102, 20.434], [5.939, 9.991, 19.021], [3.02, 4.445, 20.485], [6.109, 6.739, 17.371], [10.852, 2.762, 24.628], [9.595, 9.792, 20.434], [4.703, 5.934, 20.477], [4.786, 3.419, 20.642], [3.16, 2.76, 24.575], [2.919, 4.368, 18.546], [5.923, 4.504, 22.81], [1.854, 9.709, 20.876], [8.047, 7.253, 16.818], [5.922, 8.006, 22.808], [10.849, 9.762, 24.623], [3.586, 7.622, 20.474], [8.407, 9.76, 24.574], [8.449, 8.01, 22.616], [5.923, 1.007, 22.805], [2.58, 0.793, 18.638], [3.158, 9.757, 24.571], [4.377, 7.41, 18.368], [8.794, 3.943, 17.057], [3.202, 1.012, 22.616], [7.328, 5.579, 18.703], [3.2, 8.011, 22.611], [0.681, 2.727, 18.05], [5.599, 9.756, 24.621], [5.597, 6.254, 24.623], [3.546, 9.225, 15.953], [0.592, 9.007, 19.359], [1.788, 9.762, 23.098], [3.194, 0.81, 20.499], [8.451, 4.508, 22.619], [10.848, 6.259, 24.624], [5.454, 7.778, 15.849], [8.406, 6.263, 24.574], [4.367, 2.702, 16.821], [7.041, 2.756, 23.098], [8.532, 1.039, 20.453], [1.791, 2.763, 23.1], [7.121, 9.881, 20.921], [7.315, 6.378, 21.086], [8.452, 1.012, 22.617], [6.784, 8.176, 18.96], [8.409, 2.76, 24.575], [6.417, 4.804, 20.275], [4.45, 8.005, 24.197], [9.7, 8.009, 24.202], [9.277, 5.658, 17.961], [7.037, 6.256, 23.099], [9.704, 4.509, 24.203], [3.156, 6.261, 24.567], [4.455, 1.006, 24.199], [2.122, 6.26, 20.981], [4.12, 0.592, 15.995], [7.039, 9.758, 23.098], [0.672, 8.011, 22.812], [0.66, -0.306, 17.789], [4.348, 9.478, 20.244], [9.716, 7.469, 19.313], [10.266, 4.546, 19.289], [9.704, 1.011, 24.203], [2.312, 3.26, 17.075], [0.674, 1.015, 22.812], [3.201, 4.506, 22.614], [1.786, 6.26, 23.095], [2.193, 2.633, 20.932], [2.215, 7.834, 18.824], [0.672, 4.51, 22.81], [8.994, 0.575, 9.956], [8.779, 8.239, 14.815], [5.132, 1.241, 19.856], [5.631, 2.531, 19.906], [8.58, 1.576, 16.467], [9.296, 4.322, 14.046], [10.721, 6.45, 16.878], [4.981, 2.324, 12.313], [9.156, 3.217, 14.855], [1.741, 4.56, 15.764], [3.873, 7.781, 14.106], [10.448, 3.206, 19.098], [8.842, 2.928, 16.172], [3.101, 7.34, 17.869], [7.971, 1.01, 10.794], [7.0, 2.665, 20.704], [5.917, 3.256, 18.632], [4.288, 8.251, 15.318], [2.119, 1.171, 16.415], [9.875, 2.291, 19.958], [8.35, 9.666, 16.691], [4.356, 4.282, 11.185], [5.522, 0.053, 17.228], [5.22, 3.612, 12.03], [8.393, 8.406, 16.108], [5.405, 4.879, 16.976], [1.687, 0.568, 17.606], [8.269, 0.46, 17.181], [2.805, 6.74, 16.718], [5.23, 3.624, 17.451]]}, "run_times": ["melt and quench of 2 cells with the learned potential PET-MAD, 64 runs (174 atoms): 2,327 to 4,877 s each on 4 vCPUs (AMD EPYC, Intel Xeon).", "r²SCAN relaxation, 128 runs (174 atoms): 106 to 581 s each on 16 vCPUs (AMD EPYC, Intel Xeon).", "HSE06 single point, 4 runs (174 atoms): 406 to 969 s each on 16 vCPUs (AMD EPYC, Intel Xeon)."]}